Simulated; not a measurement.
{"material": "amorphous In₅₆Sn₂₅Zn₁₄Ga₅ oxide", "family": "amorphous oxide semiconductors", "design": {"base": "In", "second": "Sn", "second_percent": 25, "third": "Zn", "third_percent": 14, "fourth": "Ga", "fourth_percent": 5}, "nominal_atomic_percent": {"Ga": 1.96, "In": 21.92, "O": 60.86, "Sn": 9.78, "Zn": 5.48}, "method": "The learned potential PET-MAD-S 1.6 cooled 6 melts of about 100 atoms (starting temperature 3400 to 4200 K) at 75 to 92 K/ps, with its pressure corrected to DFT's, to 45% of their starting temperature, and then to 300 K in a few ps. r²SCAN+rVV10 then relaxed each glass's atoms and volume at 0 K. Springs kept the hot anions from pairing. So fast a quench leaves more disorder than a real glass has, and the composition may really crystallise or unmix. VASP then calculated the cells in r²SCAN+rVV10 at one k-point, without spin. A cell counts as relaxed if no force is over 0.15 eV/Å. A learned potential proposes how the ions follow a strain or a field, and directions in which it slides are pinned. That can leave one cell's modulus a fifth too high. The moduli are Voigt's averages, an upper bound. Neighbours are counted within 1.32 times the cation's usual distance to its three nearest anions, and their means are over the cations. The mean bond length averages each kind of bond's median. The formation energy is from the elements' crystals and molecules, whose runs had their own cutoff and k-meshes, with no correction. The electrons' responses are plain r²SCAN's. ε∞ is from our DFT code, by perturbation theory on a 3×3×3 mesh, with the cells as VASP had relaxed them. The ions' part of κ is VASP's, with Born charges from a finite field at one k-point. The spectrum is VASP's, of independent electrons on a 3×3×3 mesh, with the empty bands raised by HSE06's shift. Tauc's line is fitted where α is 30,000 to 200,000 per cm, and no gap is given where it ends well below the cells' lowest transitions. The index is at 633 nm, from our DFT code's ε∞, with that spectrum's dispersion.", "check_against_measurements": {"summary": "Against measurements on dense films and bulk glasses of oxides and oxynitrides, this method's mean error, and its root-mean-square error in a change, were: density 1% low and 5% (45 cases); Young's modulus 18% low and 21% (29 cases); index 1% high and 3% (34 cases); dielectric constant κ 3% low and 37% (76 cases); Tauc gap 13% low and 23% (31 cases, and 1 with no value). Over amorphous materials of all sorts, they were 1% high and 2% for 50 bond lengths, and 1% high and 13% for 53 coordination numbers. No formation energy or thermal conductivity was compared. Those cases had ε∞ from VASP's finite field at one k-point, so the index and κ with our DFT code's ε∞ haven't been compared with measurements.", "properties": {"density": {"bar": "met", "least_change_taken_as_resolved": "12%"}, "Young's modulus": {"bar": "missed, with an error in a change of 21% (23% among films), against a bar of 11% and 64% for predicting no change", "least_change_taken_as_resolved": "26%"}, "refractive index": {"bar": "missed, with an error in a change of 4.1% among films, against a bar of 3.5% and 19% for predicting no change", "least_change_taken_as_resolved": "7%"}, "dielectric constant κ": {"bar": "missed, with an error in a change of 37% (45% among films), against a bar of 15% and 90% for predicting no change", "least_change_taken_as_resolved": "57%"}, "mean bond length": {"bar": "missed, with an error in a change of 2.7% among films, against a bar of 2% and 22% for predicting no change", "least_change_taken_as_resolved": "4%"}, "mean coordination number": {"bar": "missed, with an error in a change of 13% (15% among films), against a bar of 10% and 69% for predicting no change", "least_change_taken_as_resolved": "17%"}}}, "density_g_per_cm3": {"mean": 6.596, "standard_error": 0.057, "cells": 6}, "youngs_modulus_gpa": {"mean": 108.474, "standard_error": 4.772, "cells": 6}, "refractive_index": {"mean": 2.159, "standard_error": 0.017, "cells": 4}, "static_dielectric_constant": {"mean": 15.887, "standard_error": 0.393, "cells": 4}, "mean_coordination": {"mean": 5.517, "standard_error": 0.03, "cells": 6}, "mean_bond_length_angstrom": {"mean": 2.108, "standard_error": 0.004, "cells": 6}, "formation_energy_ev_per_atom": {"mean": -1.767, "standard_error": 0.004, "cells": 6}, "reuss_lower_bound_on_youngs_modulus_gpa": 86.88, "neighbours": {"Ga": {"O": {"number": 4.5, "median_distance_angstrom": 1.88}}, "In": {"O": {"number": 5.758, "median_distance_angstrom": 2.165}}, "O": {"Ga": {"number": 0.147, "median_distance_angstrom": 1.88}, "In": {"number": 2.071, "median_distance_angstrom": 2.165}, "Sn": {"number": 0.921, "median_distance_angstrom": 2.056}, "Zn": {"number": 0.409, "median_distance_angstrom": 2.016}}, "Sn": {"O": {"number": 5.729, "median_distance_angstrom": 2.056}}, "Zn": {"O": {"number": 4.545, "median_distance_angstrom": 2.016}}}, "notes_on_the_results": {"remarks": ["HSE06's highest filled and lowest empty levels at Γ, which may be a defect's, lie 2.19, 2.22, 2.00, 2.13 eV apart in the cells. It puts the six levels on each side of the gap 1.13 eV further apart, on average, than r²SCAN does.", "No Tauc gap is given, since the fitted line ends below the cells' lowest transitions.", "The cells' own indices are 2.133, 2.146, 2.209, 2.146, and those cells' mean density is 6.625 g/cm³."]}, "run_times": ["r²SCAN response to a field in our DFT code, 4 runs (99 to 102 atoms): 29 to 33 s each on one H100."]}